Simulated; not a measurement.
{"formula": "C22H14", "space_group": "P2_1", "property": "point defect", "of": {"defect": "B on C's site", "site": ["C", "2a", 0.1796, 0.656, 0.2345]}, "method": {"name": "r²SCAN+rVV10 supercell at one k-point, searched from several starting structures in PBEsol, corrected for its size, and set against HSE06's band edges", "program": "VASP 6.6.1, with our DFT code for the band edges and the permittivity, and pydefect 0.10.1 for the correction", "known_error": "Twenty-four acceptors' levels were 0.26 eV from measured ones on average, and mostly too deep; formation energies were 0.5 eV off for Schottky and Frenkel pairs, nearly all in halides, and a like calculation of neutral oxygen vacancies was 0.8 eV off."}, "notes": ["The remaining notes are on the crystal's structure and ground state.", "In a crystal of molecules, the gap in r²SCAN+rVV10 was typically 35 to 45% narrower than by G₀W₀ in our tests."], "caution": "Some of these results are doubtful; see the notes after them.", "values": {"host_band_gap_eV": 2.96, "stable_charges": [0, -1], "transition_levels": [{"charges": "0/-1", "above_valence_band_eV": 1.12, "below_conduction_band_eV": 1.84}], "formation_energy_with_fermi_level_at_valence_band_top_eV": {"+1": 2.37, "0": 1.68, "-1": 2.81}, "formation_energy_with_fermi_level_in_mid_gap_eV": 1.33, "growth_for_these_energies": {"chemical_potentials_from_elements_at_0_K_eV": {"B": -0.16, "C": 0.0}, "in_equilibrium_with": ["the phases into which the crystal would decompose, in its place", "elemental C", "solid CH₄ from the Materials Project", "solid B₄C from the Materials Project"]}, "unpaired_electrons": {"0": 1, "-1": 0}, "capture_of_a_carrier": {"charge_before": 0, "captures": "electron", "zero_phonon_line_eV": 1.84, "relaxation_energy_eV": 0.11, "mean_phonon_energy_meV": 144, "huang_rhys_factor": 0.7, "classical_barrier_to_nonradiative_capture_eV": 7.09, "emission_peak_if_radiative_eV": 1.73, "emission_width_at_300_K_eV": 0.29}}, "structure": {"cell": {"a": 8.33, "b": 5.948, "c": 13.329, "beta": 89.36}, "sites": [["C", "2a", -0.0002, 0.0104, 0.1569], ["C", "2a", 0.0381, 1.0091, 0.2573], ["C", "2a", 0.0534, 0.8377, 0.0931], ["C", "2a", 0.1269, 1, 0.4712], ["C", "2a", 0.1291, 0.8336, 0.2991], ["C", "2a", 0.1419, 0.6631, 0.1317], ["C", "2a", 0.1702, 0.9957, 0.5698], ["C", "2a", 0.1718, 0.8265, 0.4039], ["C", "2a", 0.1796, 0.656, 0.2345], ["C", "2a", 0.2604, 0.6423, 0.4414], ["C", "2a", 0.2614, 0.817, 0.6099], ["C", "2a", 0.2682, 0.4741, 0.275], ["C", "2a", 0.2682, 0.9846, 0.783], ["C", "2a", 0.3064, 0.467, 0.374], ["C", "2a", 0.3051, 0.6372, 0.5454], ["C", "2a", 0.3082, 0.8129, 0.7141], ["C", "2a", 0.3156, 0.9729, 0.8818], ["C", "2a", 0.3959, 0.4555, 0.585], ["C", "2a", 0.3982, 0.6267, 0.7498], ["C", "2a", 0.4047, 0.7885, 0.9163], ["C", "2a", 0.4408, 0.4507, 0.6827], ["C", "2a", 0.4451, 0.6184, 0.8509], ["H", "2a", -0.0033, 0.1464, 0.3039], ["H", "2a", 0.025, 0.8423, 0.014], ["H", "2a", 0.0728, 0.6465, 0.8721], ["H", "2a", 0.0577, 0.1419, 0.4449], ["H", "2a", 0.1334, 0.1338, 0.6176], ["H", "2a", 0.1845, 0.5275, 0.0838], ["H", "2a", 0.199, 0.129, 0.7595], ["H", "2a", 0.2818, 0.1067, 0.9332], ["H", "2a", 0.3059, 0.3397, 0.2252], ["H", "2a", 0.3739, 0.3242, 0.4008], ["H", "2a", 0.4307, 0.3171, 0.5371], ["H", "2a", 0.4403, 0.7789, 0.9942], ["H", "2a", 0.4847, 0.975, 0.1249], ["H", "2a", 0.4904, 0.8101, 0.2889]], "relaxed_in": "r²SCAN+rVV10", "starting_structure": "a measured one from the Crystallography Open Database"}, "ground_state": {"method": "r²SCAN+rVV10", "program": "our DFT code", "energy_above_hull_meV_per_atom": 135, "magnetic_order": "none"}, "notes_on_the_results": {"notes": ["Charges from +1 to −1 were calculated, in a supercell of 144 atoms whose images lie 10.2 Å apart. There, at one mean-value k-point, away from Γ, VASP relaxed eleven defect structures with PBEsol, and then, with r²SCAN+rVV10, the best at each charge that the defect held. A relaxation stops, often at its first step in the second functional, once it is predicted to gain under 4 meV more in the first or 8 meV in the second, and that gain is counted. One that runs out of steps may have up to 50 meV left. The size correction (after Kumagai and Oba) uses a static permittivity of 2.8 to 4.9 by axis. Of three sites it is on the one that is lowest at a charge of −1, by 0.01 and 0.09 eV in PBEsol. Its other charges were started only there, and on another site its levels may differ. Of the 22 sites that C has, only three were calculated.", "Aligned by the mean electrostatic potential, HSE06's valence-band top lies 0.22 eV below r²SCAN+rVV10's, and its conduction-band bottom 0.34 eV above r²SCAN+rVV10's, whose gap is 2.41 eV with the supercell's settings. Unless it is said below, a deep level stays put while those edges move, so its depth changes by that edge's shift.", "At a charge of −1, it has 3 C at 1.52 Å, where C had 3 C at 1.42 Å. At a charge of 0, with one unpaired electron and 54% of the atoms' spin on four C, it has 3 C at 1.51 to 1.56 Å, where C had 3 C at 1.42 Å.", "By these energies the crystal can't form from H₂ at 1000 K and 1 bar (−0.71 eV for H), so, of the growths that its competing phases allow, the one that needs the least of that gas is taken, whether or not it is the best. These energies put the crystal 135 meV per atom above its competing phases of other formulas, so it is taken as level with them, which narrows the chemical potentials' range or fixes them.", "At a charge of 0 the defect can capture an electron from the conduction-band bottom, which frees 1.84 eV. The atoms then move, by 0.4 amu^½ Å in mass-weighted distance, and give 0.11 eV to phonons, so the emission peaks at 1.73 eV. Of that relaxation, 0.02 eV is the correction for the cell's size, mostly for the ions' polarisation beyond it. The motion and its forces are only those within the cell. By the forces that set off that motion, the phonons' mean energy is 144 meV, and so the Huang–Rhys factor is 0.7. That makes the band 0.29 eV wide at half its height in the cold, and 0.29 eV at 300 K. The two states' parabolas cross 7.1 eV up, which is the classical barrier to capture without light. Any error in HSE06's gap passes into these energies. Stiff modes rule the phonons' mean energy, so the Huang–Rhys factor is a lower bound. In our tests in GaN, this method's emission peaks were 0.15 to 0.9 eV too low.", "With the Fermi level less than 0.16 eV below the conduction-band bottom its energy is below zero, so it would form until it had pushed the Fermi level back. No growth is in equilibrium with so unstable a crystal. Its own atoms' chemical potentials are on average 0.14 eV higher than those that are used, and one element's may be many times that, which would shift the formation energies, but not the levels.", "At a charge of +1, where it isn't stable, the last carriers may be the band's own, which only so small a cell holds near the defect. Only the nearest neighbours are listed, so longer bonds may be left out. HSE06 often makes so wide a gap too narrow, by a few tenths of an eV or, in the widest, by over 2 eV, so levels may lie further from one edge or both than is given, and one just inside the true gap may be missed. The edges' error also passes into the formation energies of charged states, and of those with a shallow or localised carrier."]}, "run_times": {"this_property": ["Our DFT code, r²SCAN single point, 2 runs (72 atoms): 16 s (18 k-points) and 21 s (60 k-points) on 16 vCPUs.", "Our DFT code, r²SCAN single point with band energies, 4 runs (72 atoms): from 16 s (32 k-points, bands at 4 k-points) to 39 s (18 k-points, bands at 23 k-points) on 16 vCPUs, summing to 1.8 min.", "Our DFT code, HSE06 single point with band energies (72 atoms, 18 k-points, bands at 1 k-point): 5.2 min on 32 vCPUs (Intel Xeon).", "Our DFT code, r²SCAN DFPT Γ-point phonons, permittivity and Born charges with their ground state (72 atoms, 24 k-points, further k-points of its own for the field's response): 4.0 min on 16 vCPUs (AMD EPYC).", "pydefect, finite-size charge corrections, 14 runs: 2 to 3 s each on 4 vCPUs (AMD EPYC), summing to 37 s.", "Its runs, timed or not, include those on the perfect crystal, and any on an element, but not those behind its hull of competing phases."]}}